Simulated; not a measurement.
{"formula": "LiInSe2", "space_group": "Pna2_1", "property": "point defect", "of": {"defect": "N on Se's site", "site": ["Se", "4a", 0.0811, 0.6307, 0.3823]}, "method": {"name": "r²SCAN+rVV10 supercell at one k-point, searched from several starting structures in PBEsol, corrected for its size, and set against HSE06's band edges", "program": "VASP 6.6.1, with our DFT code for the band edges and the permittivity, and pydefect 0.10.1 for the correction", "known_error": "Twenty-four acceptors' levels were 0.26 eV from measured ones on average, and mostly too deep, and localised holes were up to 0.8 eV too deep; formation energies were 0.5 eV off for Schottky and Frenkel pairs, nearly all in halides, and a like calculation of neutral oxygen vacancies was 0.8 eV off."}, "notes": ["Charges from +3 to −1 were calculated, in a supercell of 48 atoms whose images lie 9.9 Å apart. There, at one mean-value k-point, away from Γ, VASP relaxed 21 defect structures with PBEsol, and then, with r²SCAN+rVV10, the best at each charge that the defect held. A relaxation stops, often at its first step in the second functional, once it is predicted to gain under 4 meV more in the first or 8 meV in the second, and that gain is counted. One that runs out of steps may have up to 50 meV left. The size correction (after Kumagai and Oba) uses a static permittivity of 7.5 to 8.4 by axis. Of two sites it is on the one that is lowest at a charge of −1, by 0.03 eV in PBEsol. Its other charges were started only there, and on another site its levels may differ.", "N₂ is taken as no richer than at 1000 K and 1 bar, and all else is at 0 K.", "The remaining notes are on the crystal's structure and ground state.", "The gap in r²SCAN+rVV10 is typically 20 to 30% too narrow, by our tests."], "caution": "Some of these results are doubtful; see the notes after them.", "structure": {"cell": {"a": 7.22, "b": 8.419, "c": 6.824}, "sites": [["Li", "4a", 0.0872, 0.1233, 0], ["In", "4a", 0.0802, 0.6257, 0.0019], ["Se", "4a", 0.0811, 0.6307, 0.3823], ["Se", "4a", 0.0824, 0.121, 0.3722]], "relaxed_in": "r²SCAN+rVV10", "starting_structure": "a calculated one from the Materials Project"}, "values": {"host_band_gap_eV": 2.66, "stable_charges": null, "transition_levels": [{"charges": "+3/0", "above_valence_band_eV": null, "below_conduction_band_eV": null}, {"charges": "0/-1", "above_valence_band_eV": 1.0, "below_conduction_band_eV": 1.66, "kind": "hole localised at the defect"}], "formation_energy_with_fermi_level_at_valence_band_top_eV": {"+3": null, "+2": null, "+1": null, "0": 2.86, "-1": 3.86}, "formation_energy_with_fermi_level_in_mid_gap_eV": 2.53, "growth_for_these_energies": {"favours_the_defect": "most", "chemical_potentials_from_elements_at_0_K_eV": {"N": -1.03, "Se": -1.32}, "in_equilibrium_with": ["elemental In", "N₂ gas at 1000 K and 1 bar", "solid Li₂Se from the Materials Project"]}, "unpaired_electrons": {"+3": null, "0": 1, "-1": 0}, "capture_of_a_carrier": {"charge_before": 0, "captures": "electron", "zero_phonon_line_eV": 1.66, "relaxation_energy_eV": 0.52, "mean_phonon_energy_meV": 33, "huang_rhys_factor": 15.7, "classical_barrier_to_nonradiative_capture_eV": 0.63, "emission_peak_if_radiative_eV": 1.14, "emission_width_at_300_K_eV": 0.41}}, "ground_state": {"method": "r²SCAN+rVV10", "program": "our DFT code", "energy_above_hull_meV_per_atom": 0, "magnetic_order": "none"}, "notes_on_the_results": {"notes": ["Aligned by the mean electrostatic potential, HSE06's valence-band top lies 0.29 eV below r²SCAN+rVV10's, and its conduction-band bottom 0.19 eV above r²SCAN+rVV10's, whose gap is 2.17 eV with the supercell's settings. Unless it is said below, a deep level stays put while those edges move, so its depth changes by that edge's shift.", "The level (+3/0) isn't settled, since if the localised hole comes out too deep, it comes out too near the valence band. At the level (0/−1) the hole is localised on a single N (one with 2 In and 2 Li neighbours). Its energy is taken from the orbital that it empties, in the distorted cell with that orbital filled, since r²SCAN would spread it out, and moves with the valence-band top from r²SCAN to HSE06.", "At a charge of −1, it has 2 Li at 1.99 Å and 2 In at 2.10 Å, where Se had 2 Li at 2.53 Å and 2 In at 2.59 Å. At a charge of +3, it has 1 Se at 1.78 Å, 2 Li at 2.07 Å and 1 In at 2.19 Å, where Se had 2 Li at 2.53 Å and 2 In at 2.59 Å (of which 1 In is now 4.75 Å away), and lies 0.8 Å off the site, and one Se atom has moved 2.0 Å towards the defect's site, and two Se have formed a bond of 2.62 Å. At a charge of 0 the defect has the localised hole. 72% of its orbital is on one N. The N's 2 bonds to Li, of 1.99 Å, lengthen by 0.18 Å, and its 2 bonds to In, of 2.10 Å, lengthen by 0.07 Å.", "At a charge of +1 it or the atoms near it can rearrange, but the best such structure that was found didn't come out stable: it has 1 Se at 1.89 Å, 2 Li at 1.97 to 2.13 Å and 1 In at 2.17 Å, where Se had 2 Li at 2.53 Å and 2 In at 2.59 Å (of which 1 In is now 5.22 Å away), and lies 1.5 Å off the site, and one In atom has moved 1.3 Å away from the defect's site.", "At a charge of 0 the defect can capture an electron from the conduction-band bottom, which frees 1.66 eV. The atoms then move, by 3.2 amu^½ Å in mass-weighted distance, and give 0.52 eV to phonons, so the emission peaks at 1.14 eV. Of that relaxation, 0.11 eV is the correction for the cell's size, mostly for the ions' polarisation beyond it. The motion and its forces are only those within the cell. By the forces that set off that motion, the phonons' mean energy is 33 meV, and so the Huang–Rhys factor is 16. That makes the band 0.31 eV wide at half its height in the cold, and 0.41 eV at 300 K. The two states' parabolas cross 0.63 eV up, which is the classical barrier to capture without light. Any error in HSE06's gap passes into these energies. Stiff modes rule the phonons' mean energy, so the Huang–Rhys factor is a lower bound. In our tests in GaN, this method's emission peaks were 0.15 to 0.9 eV too low.", "Where this defect's charge is +3, +2 or +1, an atom has left its site, or a carrier lies some way off, so the defect has no clear centre. The size correction's point charge is then put at whichever of several places, among the defect's parts, makes the correction largest. One point charge describes so extended a defect only roughly, so those energies and their levels are less sure.", "Only the nearest neighbours are listed, so longer bonds may be left out. HSE06 often makes so wide a gap too narrow, by a few tenths of an eV or, in the widest, by over 2 eV, so levels may lie further from one edge or both than is given, and one just inside the true gap may be missed. The edges' error also passes into the formation energies of charged states, and of those with a shallow or localised carrier.", "Another form of this crystal is 1 meV per atom lower, so this one may be unstable to a distortion that this supercell can't hold.", "With two or more holes, this defect may have a lower structure than the search found, since the atoms around it can then bond or move in more ways than were tried. So the values that this is likeliest to change aren't given, and the others are for the structures that were found."]}, "run_times": {"this_property": ["Our DFT code, r²SCAN single point, 2 runs (16 atoms): 13 s (24 k-points) and 29 s (96 k-points) on 4 vCPUs (Intel Xeon 6975P-C).", "Our DFT code, r²SCAN single point with band energies, 3 runs (16 atoms): from 15 s (24 k-points, bands at 4 k-points) to 53 s (54 k-points, bands at 4 k-points) on 4 vCPUs (Intel Xeon), summing to 2.0 min.", "Our DFT code, HSE06 single point (16 atoms, 36 k-points): 1.8 min on 16 vCPUs (AMD EPYC).", "Our DFT code, r²SCAN DFPT Γ-point phonons, permittivity and Born charges with their ground state (16 atoms, 36 k-points, further k-points of its own for the field's response): 73 s on 16 vCPUs (AMD EPYC).", "pydefect, finite-size charge corrections, 29 runs: 2 to 4 s each on 4 vCPUs, summing to 71 s.", "Its runs, timed or not, include those on the perfect crystal, and any on an element, but not those behind its hull of competing phases."]}}